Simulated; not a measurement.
{"formula": "Zn3Ga3Al2", "space_group": "P-1", "property": "relaxed structure and formation energy", "method": {"name": "r²SCAN", "program": "dft", "known_error": "On alloys and other crystals with few anions or none in our tests, it missed measured formation enthalpies by 0.05 eV per atom and volumes by 1.5% on average. Its competing phases and elements may have used any of our builds. Put on one zero, their energies agreed within 0.13 meV per atom in nine of ten, but about one magnetic run in fifty ended in another state."}, "notes": ["The hull is built from a list of measured and predicted phases of these elements, in the same method. Most of those were relaxed by a learned potential and then loosely by DFT, which in a few left the potential's cell as it was.", "The states at the Fermi level are averaged over about 0.1 eV.", "A label such as Zn1 counts that element's sites, in the structure's order.", "The formation energy is relative to hcp Zn, α-Ga and fcc Al.", "Our list of phases has no other structure of this formula, so none was compared."], "structure": {"cell": {"a": 4.105, "b": 3.974, "c": 8.102, "alpha": 81.5, "beta": 85.4, "gamma": 93.59}, "sites": [["Zn", "1a", 0, 0, 0], ["Zn", "2i", 0.1838, 0.6642, 0.7401], ["Ga", "1e", 0.5, 0.5, 0], ["Ga", "2i", 0.3107, 0.8486, 0.2586], ["Al", "2i", 0.2474, 0.2544, 0.501]], "relaxed_in": "r²SCAN", "before_relaxation": {"source": "a calculated one from the Alexandria database", "space_group": "P-1", "cell": {"a": 3.901, "b": 4.196, "c": 8.569, "alpha": 78.24, "beta": 78.85, "gamma": 89.78}, "sites": [["Zn", "1a", 0, 0, 0], ["Zn", "2i", 0.1421, 0.6648, 0.7443], ["Ga", "1e", 0.5, 0.5, 0], ["Ga", "2i", 0.3607, 0.8449, 0.2507], ["Al", "2i", 0.2502, 0.252, 0.4998]]}}, "values": {"formation_energy_eV_per_atom": 0.084, "energy_above_hull_meV_per_atom": 84, "cohesive_energy_eV_per_atom": 2.43, "band_gap_eV": 0.0, "states_at_fermi_level_per_eV_per_atom": 0.32, "unenhanced_sommerfeld_coefficient_mJ_per_K2_per_mol_of_atoms": 0.76, "density_g_per_cm3": 5.87, "volume_Å3_per_atom": 16.24, "magnetic_order": "none", "dimensions_of_bonding": 3, "is_polar": false, "nearest_neighbours_Å": {"Zn–Ga": 2.56, "Zn–Al": 2.72}, "neighbours": {"Zn1": "6 Ga (2 at 2.56, 2 at 2.77 and 2 at 2.94 Å) and 4 Zn (2 at 2.74 and 2 at 3.13 Å)", "Zn2": "5 Ga at 2.59 to 3.00 Å, 4 Al at 2.72 to 2.89 Å and 2 Zn at 2.74 and 3.13 Å", "Ga1": "6 Zn (2 at 2.59, 2 at 2.77 and 2 at 2.94 Å) and 4 Ga (2 at 2.77 and 2 at 3.10 Å)", "Ga2": "5 Zn at 2.56 to 3.00 Å, 4 Al at 2.73 to 2.85 Å and 2 Ga at 2.77 and 3.10 Å", "Al": "4 Zn at 2.72 to 2.89 Å, 4 Ga at 2.73 to 2.85 Å and 4 Al at 2.76 to 2.99 Å [cuboctahedron]"}, "lowest_mixture_of_other_formulas": [{"formula": "Ga", "share_of_atoms": 0.375}, {"formula": "Zn", "share_of_atoms": 0.375}, {"formula": "Al", "share_of_atoms": 0.25}], "energy_above_that_mixture_meV_per_atom": 84}, "notes_on_the_results": {"notes": ["DFT reaches this structure both by itself and after a learned potential has taken the relaxation's first steps. No distortion of lower symmetry was looked for, except any that an order of spins or orbitals brings, so the crystal may be unstable against one.", "No lower state came from starting with parallel spins."]}, "run_times": {"relaxation_and_ground_state": ["The learned potential PET-MAD, first guess at the structure, which DFT may not use (8 atoms): 16 s on 4 vCPUs (AMD EPYC).", "r²SCAN single point, 3 runs (8 atoms): from 13 s (90 k-points, spin-polarised) to 18 s (270 k-points, light settings) on 4 vCPUs (AMD EPYC), summing to 46 s.", "r²SCAN single point, 2 runs (8 atoms, 270 k-points, spin-polarised, light settings): 8 to 9 s each on 16 vCPUs (AMD EPYC).", "r²SCAN relaxation, 6 runs (8 atoms): from 10 s (120 k-points, 10 steps) to 90 s (700 k-points, 23 steps) on 16 vCPUs (AMD EPYC), summing to 3.4 min.", "r²SCAN single point with band energies (8 atoms, 360 k-points, bands at 850 k-points): 15 s on 16 vCPUs (AMD EPYC).", "Together these used 67 vCPU-minutes."]}}